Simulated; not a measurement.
{"formula": "BaZn2As2", "space_group": "Pnma", "property": "the gap in a hybrid made for molecules, with unscreened exchange at long range", "method": {"name": "a long-range corrected hybrid, starting from the crystal as relaxed in r²SCAN", "program": "dft", "settings": {"hybrid": "CAM-B3LYP"}, "run_in": "CAM-B3LYP", "as_run": ["The DFT code calculated the crystal as relaxed in r²SCAN, with no atom moved, in CAM-B3LYP, which has 19% exact exchange at short range and 65% at long range, with parameters fitted to molecules."], "in_general": "CAM-B3LYP (Yanai et al., 2004) and LC-ωPBE (Vydrov and Scuseria, 2006) lack a crystal's screening. Spin–orbit coupling and zero-point motion are left out. Allowing for those, in our tests CAM-B3LYP's gaps were 1 to 3 eV too wide in semiconductors and main-group oxides, and LC-ωPBE's 4 to 5, reaching 5 and 7 with partly filled d shells. CAM-B3LYP was within about 1 eV in alkali halides and alkaline-earth fluorides. The DFT code gives the levels and the moments. Our own scripts find the band edges, taking levels between the k-mesh's points from a like hybrid of shorter range."}, "notes": ["The DFT code calculated the crystal as relaxed in r²SCAN, with no atom moved, in CAM-B3LYP, which has 19% exact exchange at short range and 65% at long range, with parameters fitted to molecules."], "values": {"band_gap_by_CAM-B3LYP_in_eV": 3.16}, "structure": {"cell": {"a": 10.032, "b": 4.246, "c": 10.874}, "sites": [["Ba", "4c", 0.247, 0.25, 0.3262], ["Zn", "4c", 0.048, 0.25, 0.6172], ["Zn", "4c", 0.099, 0.25, 0.0505], ["As", "4c", 0.3504, 0.25, 0.0399], ["As", "4c", 0.4788, 0.25, 0.6595]], "relaxed_in": "r²SCAN", "starting_structure": "a measured one from the Crystallography Open Database"}, "notes_on_the_results": {"notes": ["Band gap (CAM-B3LYP): 3.16 eV, direct, at Γ. r²SCAN's own gap is 0.54 eV, and direct."]}, "run_times": {"this_calculation": ["CAM-B3LYP single point (20 atoms, 32 k-points): 2.4 min on 32 vCPUs (Intel Xeon)."]}}